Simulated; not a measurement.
{"formula": "NaRhZrO4", "space_group": "Imma", "property": "point defect", "of": {"defect": "Mg on Na's site"}, "method": {"name": "r²SCAN supercell at one k-point, searched from several starting structures in PBEsol, corrected for its size, and set against HSE06's band edges", "program": "VASP 6.6.1, with our DFT code for the band edges and the permittivity, and pydefect 0.10.1 for the correction"}, "notes": ["Charges from +1 to −3 were calculated, in a supercell of 84 atoms whose images lie 10.7 Å apart. There, at one mean-value k-point, away from Γ, VASP relaxed 20 defect structures with PBEsol, and then, with r²SCAN, the best at each charge that the defect held. A relaxation stops, often at its first step in the second functional, once it is predicted to gain under 4 meV more in the first or 8 meV in the second, and that gain is counted. One that runs out of steps may have up to 50 meV left. The size correction (after Kumagai and Oba) uses a static permittivity of 17 to 20 by axis.", "The remaining notes are on the crystal's structure and ground state.", "In our tests on compounds of Rh, Ir, Pd, Pt or Au with oxygen or a halogen, the gap in r²SCAN was typically 30 to 50% narrower than HSE06's, which may itself be too wide."], "caution": "Some of these results are doubtful; see the notes after them.", "structure": {"cell": {"a": 6.469, "b": 6.528, "c": 8.451}, "sites": [["Na", "4e", 0, 0.25, 0.6178], ["Rh", "4c", 0.25, 0.25, 0.25], ["Zr", "4a", 0, 0, 0], ["O", "8h", 0, 0.0485, 0.2469], ["O", "8i", 0.2067, 0.25, 0.0043]], "relaxed_in": "r²SCAN", "starting_structure": "a calculated one from the Alexandria database"}, "values": {"host_band_gap_eV": 3.08, "stable_charges": null, "transition_levels": [{"charges": "+1/0", "above_valence_band_eV": 1.96, "below_conduction_band_eV": 1.12}, {"charges": "0/-1", "above_valence_band_eV": null, "below_conduction_band_eV": null}], "formation_energy_with_fermi_level_at_valence_band_top_eV": {"+1": -1.14, "0": 0.82, "-1": null}, "formation_energy_with_fermi_level_in_mid_gap_eV": 0.4, "growth_for_these_energies": {"favours_the_defect": "most", "chemical_potentials_from_elements_at_0_K_eV": {"Mg": -4.42, "Na": -2.35}, "in_equilibrium_with": ["the phases into which the crystal would decompose, in its place", "elemental Rh", "solid NaRhO₂ from the Materials Project", "solid MgO from the Materials Project", "solid NaRh₂O₄ from the Materials Project"]}, "unpaired_electrons": {"+1": 0, "0": 1, "-1": 0}}, "ground_state": {"method": "r²SCAN", "program": "our DFT code", "energy_above_hull_meV_per_atom": 107, "magnetic_order": "none"}, "notes_on_the_results": {"notes": ["Aligned by the mean electrostatic potential, HSE06's valence-band top lies 1.02 eV below r²SCAN's, and its conduction-band bottom 0.56 eV above r²SCAN's, whose gap is 1.50 eV with the supercell's settings. Unless it is said below, a deep level stays put while those edges move, so its depth changes by that edge's shift.", "At a charge of +1, it has 4 O at 1.98 to 2.06 Å, where Na had 4 O at 2.16 to 2.26 Å. At a charge of 0, with one unpaired electron and 79% of the atoms' spin on one Rh, it has 4 O at 1.97 to 2.03 Å, where Na had 4 O at 2.16 to 2.26 Å. At a charge of −2, with one unpaired electron and 79% of the atoms' spin on one Rh, it has 4 O at 1.95 to 2.04 Å, where Na had 4 O at 2.16 to 2.26 Å, and 2 O atoms have moved 0.8 to 1.0 Å off their sites. At a charge of −3, with two unpaired electrons and 79% of the atoms' spin on two Rh, it has 4 O at 1.97 Å, where Na had 4 O at 2.16 to 2.26 Å, and 2 O atoms have moved 0.9 to 1.0 Å off their sites.", "At a charge of −1 it or the atoms near it can rearrange, but the best such structure that was found misses being stable by 0.41 eV where it comes nearest: it has 4 O at 1.94 to 2.02 Å, where Na had 4 O at 2.16 to 2.26 Å, and 2 O atoms have moved 0.8 Å off their sites.", "These energies put the crystal 107 meV per atom above its competing phases of other formulas, so it is taken as level with them, which narrows the chemical potentials' range or fixes them.", "The following capture's numbers are only for information, and aren't settled, since the energy of one of its two charges isn't. At a charge of −2 the defect can capture a hole from the valence-band top, which frees 1.62 eV. The atoms then move, by 9.8 amu^½ Å in mass-weighted distance, and give 0.64 eV to phonons, so the emission peaks at 0.98 eV. Of that relaxation, 0.19 eV is the correction for the cell's size, mostly for the ions' polarisation beyond it. The motion and its forces are only those within the cell. By the forces that set off that motion, the phonons' mean energy is 45 meV, and so the Huang–Rhys factor is 14. That makes the band 0.40 eV wide at half its height in the cold, and 0.48 eV at 300 K. The two states' parabolas cross 0.37 eV up, which is the classical barrier to capture without light. Any error in HSE06's gap passes into these energies. This capture is at the level (−1/−2), 1.62 eV above the valence-band top and 1.46 eV below the conduction-band bottom. That isn't among the levels above, since the state at a charge of −1 misses being stable by 0.41 eV where it comes nearest. In that state, it has 4 O at 1.94 to 2.02 Å, where Na had 4 O at 2.16 to 2.26 Å, and 2 O atoms have moved 0.8 Å off their sites.", "At a charge of −2, but for the move of the conduction-band bottom to HSE06's, electrons are bound hardly more deeply than in the perfect crystal, if at all, and may lie on the host. So that charge isn't counted. The closed shell at a charge of −1 came out unstable beside a stable open one, from whose structure it wasn't started. So a lower form or spin of it may have been missed, and its energy and levels aren't settled. Whether a charge more negative than −1 is stable isn't known, since that turns on an energy that this method can't give.", "These numbers aren't settled, and are only for information. The charges that came out stable are +1, 0, −2 and −3. With the Fermi level at the valence-band top, the formation energy came out at 3.26 eV at a charge of −1, 4.87 eV at −2 and 7.08 eV at −3. Counted from the valence-band top, the runs put the level (0/−2) at 2.03 eV and the level (−2/−3) at 2.21 eV.", "O₂ is taken as no richer than at 1000 K and 1 bar, and all else is at 0 K. With the Fermi level less than 1.14 eV above the valence-band top its energy is below zero, so it would form until it had pushed the Fermi level back. No growth is in equilibrium with so unstable a crystal. Its own atoms' chemical potentials are on average 0.11 eV higher than those that are used, and one element's may be many times that, which would shift the formation energies, but not the levels.", "Each charge's spin was chosen at a k-point that splits degenerate levels, and in PBEsol unless another came close there, so a higher one may be the true one. This Mg has its usual valence at a charge of +1, so at −2 and −3 the last electrons may be trapped on the host's atoms beside it. Only the nearest neighbours are listed, so longer bonds may be left out. In such a compound of Rh, HSE06's gap may be too wide as well as too narrow, and the levels' depths err with it. The edges' error also passes into the formation energies of charged states, and of those with a shallow or localised carrier."], "on_the_method": {"known_error": "Twenty donors' levels were 0.15 eV from measured ones on average, but the seven deeper than 0.1 eV were 0.4 off and the worst 1.4; formation energies were 0.5 eV off for Schottky and Frenkel pairs, nearly all in halides, and a like calculation of neutral oxygen vacancies was 0.8 eV off."}}, "run_times": {"this_property": ["Our DFT code, r²SCAN single point (14 atoms, 4×4×4 k-mesh): 6 s on 4 vCPUs (Intel Xeon).", "Our DFT code, HSE06 single point with band energies (14 atoms, 4×4×4 k-mesh, bands at 4 k-points): 80 s on 16 vCPUs (Intel Xeon).", "Our DFT code, r²SCAN single point with band energies (14 atoms, 5×5×5 k-mesh, bands at 4 k-points): 10 s on 4 vCPUs (Intel Xeon).", "Our DFT code, r²SCAN DFPT Γ-point phonons, permittivity and Born charges with their ground state (14 atoms, 96 k-points, further k-points of its own for the field's response): 65 s on 16 vCPUs (Intel Xeon).", "pydefect, finite-size charge corrections, 23 runs: 2 to 3 s each on 4 vCPUs (AMD EPYC), summing to 61 s.", "Its runs, timed or not, include those on the perfect crystal, and any on an element, but not those behind its hull of competing phases."]}}